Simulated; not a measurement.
{"defect": "a vacancy of Ti", "place": "in the electrode's outer plane at interface 1", "stack": "orthorhombic Hf₀.₅Zr₀.₅O₂ between TiN(111) electrodes with 5.6 more O per nm²", "series": ["The electrode's outermost Ti site at interface 1, in a stack of orthorhombic Hf₀.₅Zr₀.₅O₂ between TiN(111) electrodes with 5.6 more O per nm², by what takes it", "A vacancy of Ti, in a stack of orthorhombic Hf₀.₅Zr₀.₅O₂ between TiN(111) electrodes with 5.6 more O per nm², by its depth"], "model": "The clean cell has 374 atoms and an area of 160 Å², with sides of 15.2 and 10.5 Å. It repeats the electrode and the oxide with no vacuum, so it's a shorted capacitor with two interfaces, whose outer planes of metal are 18.1 Å apart. The electrode is 7 atomic planes of rock-salt TiN(111), ending in Ti. It's strained by +1.6% and +1.3% in the plane, to fit the oxide, which has r²SCAN's lattice. The oxide has 9 O atoms beyond its formula for each interface. Its interior is polarised across the layers, from interface 2 towards interface 1, and its planes of Hf and Zr alternate. From interface 1 to 2, its planes of 12 cations have 20, 24, 25, 24, 24, 24 and 21 O atoms before, between and after them. The oxide's first layer at interface 1 is polarised the other way, which makes a head-to-head wall about 5 Å in, with an extra O atom. The learned potential PET-MAD annealed its faces from 2200 K, with springs that kept the electrode whole and the layers from mixing. r²SCAN took the lowest of 3 such stacks, tried 14 local disturbances on it (none of the last round lowered it by over 0.06 eV), and relaxed its atoms and period. It is one model, and a real interface has many structures. The Zr atoms at the head-to-head wall can trap electrons, which then count in the charge state of a defect beside them.", "method": "Plane-wave PAW DFT, with waves that fade out about a cutoff of 510 eV and end at 561, a shifted 2×2×1 k-mesh and 0.2 eV of Gaussian smearing, extrapolated to none. The meta-GGA r²SCAN relaxed all the atoms. The screened hybrid HSE06, the meta-GGA LAK and the GGA PBEsol are single points on its structures. Each functional's last run had a search for lower electronic states, and a free spin unless a note says otherwise. A hybrid gives the oxide the widest gap of these, and is the least suited to the metal. The learned potential PET-MAD relaxed 20 starts at this site. r²SCAN relaxed 1 of the resulting forms. Before r²SCAN's lowest form was chosen, another learned potential relaxed 64 distortions of the best so far, which gave no new form to try. The lattice is the clean stack's. Every formation energy includes r²SCAN's step to a 4×4×1 mesh, which is −0.03 eV. The oxide's band edges are its bulk's in the same functional, lined up by the potential at its inner atoms. The cell is neutral, so any charge on the defect comes from the electrodes, whose Fermi level sets it. Every value is for this cell's 6.3 × 10¹³ defects per cm², with no correction to a lone defect. Inside the oxide that density favours smaller charges, lowers a positive defect's levels and raises a negative one's. No value has vibrations or temperature.", "known_errors": "Against 10 measured barriers for electrons, in stacks with stoichiometric interfaces, HSE06 was 1.34 eV off on average (42% of their size), mostly too low. That failed our check, as it did no better between like cases than predicting no change. Against 8 measured barriers for electrons, in stacks with oxidised interfaces, HSE06 was 0.80 eV off on average (25% of their size), mostly too low. That failed our check, as it did no better between like cases than predicting no change. A defect's shift of the barrier had the measured sign in 9 of 9 cases in HSE06, as a median over sites, though 7 of those medians were under 0.1 eV. No formation energy or size of a shift was checked. Where this model's barriers differ from a real gate's, a defect inside the oxide can take another charge there, and its energy differs by about its charge times that. In r²SCAN, doubling the cell's area (at one k-point) lowered the formation energies of charged defects inside the oxide by 0.07 to 0.21 eV in HfO₂ (four cases, averaging 3.5% of their mean size) and by 0.4 to 0.5 eV in SiO₂ (three, 23%). It moved two in amorphous Al₂O₃ by −0.1 and +0.7 eV, the second of which had rebuilt the small cell's glass, and two at an interface by up to 0.06 eV. A harder search, from other random starts, agreed within 0.02 eV in 22 of 23 sampled cases, and lowered one O vacancy in a glass by 1.4 eV (23%). Both used only PET-MAD. Further starts from another learned potential lowered 5 of 50 cases by over 0.1 eV, by a median of 0.4 eV (19%) and up to 4.8, and the method says whether this case had those. No search annealed, so a lower form can still be missed, above all in a glass.", "notes": ["In LAK, r²SCAN and PBEsol the oxide's inner atoms hold a little charge at the Fermi level, in the tails of the electrode's states or in states of their own.", "The clean oxide has filled states of its own in its gap, 1.1 eV under the Fermi level in r²SCAN.", "With a free spin HSE06 makes a false magnet of this electrode (0.19 μB on its average atom), so its values here have no spin."], "conventions": "A formation energy exchanges atoms with hcp Ti. A solid element has its r²SCAN structure and no spin, and a hybrid's energy for a metal is a doubtful zero. Edges and peaks count from the Fermi level, and the near atoms' places from the defect, with z rising through the oxide from interface 1 to 2. The barrier runs from the Fermi level to the oxide's conduction edge. The bands' shift fades towards a far electrode because the two are shorted. The barrier's shift follows that of the bands back to the nearer interface, and a positive one raises the electrode's effective work function.", "the_site_in_the_clean_stack_in_r²SCAN": [{"atom": "Ti121", "bonds_angstrom": ["N 2.06", "N 2.07", "N 2.08", "O 2.17", "O 2.17", "O 2.29"], "bader_charge": 1.76}], "formation_energy_eV": {"HSE06": 1.04, "LAK": 0.62, "r²SCAN": 1.34, "PBEsol": 1.92}, "electron_barrier_of_the_clean_interface_eV": {"HSE06": 0.32, "LAK": 0.12, "r²SCAN": 0.15, "PBEsol": 0.09}, "shift_of_that_barrier_eV": {"HSE06": 0.15, "LAK": 0.11, "r²SCAN": 0.11, "PBEsol": 0.08}, "agreement_of_the_functionals": {"formation_energy": "the same sign in all, with a spread of 1.30 eV, or 106% of its mean size", "shift_of_the_barrier": "the same sign in all, with a spread of 0.07 eV, or 62% of its mean size"}, "relaxed_structure": {"r²SCAN": {"bonds_angstrom": {"N104": {"Ti125": 2.0, "Ti124": 2.01, "Ti83": 2.06, "Ti82": 2.06, "Ti86": 2.15}, "N101": {"Ti138": 2.0, "Ti122": 2.04, "Ti83": 2.06, "Ti99": 2.08, "Ti81": 2.15}, "N120": {"Ti140": 1.99, "Ti137": 2.03, "Ti99": 2.06, "Ti82": 2.07, "Ti98": 2.15}, "O363": {"Hf156": 2.02, "Ti125": 2.09, "Ti122": 2.11, "Hf158": 2.69}, "O143": {"Hf154": 2.1, "Hf156": 2.2, "Ti138": 2.23, "Ti137": 2.41}, "O142": {"Hf155": 2.06, "Ti140": 2.09, "Hf154": 2.21, "Ti124": 2.46}}, "distances_across_the_vacancy_angstrom": {"O363–O143": {"now": 3.04, "clean": 2.81}, "O143–O142": {"now": 3.02, "clean": 2.87}, "N101–O363": {"now": 3.08, "clean": 2.91}, "N104–O363": {"now": 3.1, "clean": 2.99}, "N101–O143": {"now": 3.11, "clean": 3.01}, "N104–N101": {"now": 3.08, "clean": 3.02}}, "largest_move_of_a_host_atom_angstrom": {"within 5 Å": 0.19, "beyond": 0.04}, "near_atoms_angstrom": {"N104": [1.51, -0.86, -1.13], "N120": [-1.55, -0.88, -1.13], "N101": [0.0, 1.82, -1.13], "O143": [-1.39, 0.93, 1.51], "O363": [1.64, 1.0, 1.34], "O142": [-0.26, -1.87, 1.51], "Ti83": [1.46, 0.87, -2.23], "Ti99": [-1.47, 0.86, -2.23], "Ti82": [-0.01, -1.69, -2.25], "Ti125": [2.9, 0.04, -0.01], "Ti140": [-1.52, -2.53, -0.02], "Ti138": [-1.46, 2.58, 0.01], "Ti124": [1.53, -2.55, -0.03], "Ti137": [-3.01, 0.03, -0.03], "Ti122": [1.5, 2.62, 0.0], "Hf156": [0.3, 1.78, 2.64], "Hf154": [-1.8, -0.77, 2.67], "Ti86": [3.07, -1.78, -2.3], "Ti98": [-3.08, -1.77, -2.36], "Ti81": [-0.01, 3.6, -2.33], "Hf158": [3.1, -0.58, 2.94], "Hf155": [0.3, -3.43, 2.74]}}}, "electrons": {"HSE06": {"oxide_edges_nearest_the_defect_in_the_clean_stack_eV": {"valence": -5.24, "conduction": 0.32}, "bader_charges": {"N104": -1.76, "N101": -1.78, "N120": -1.76, "O363": -1.37, "O143": -1.41, "O142": -1.4}, "their_changes_from_the_clean_stack": {"N104": 0.17, "N101": 0.16, "N120": 0.18, "O363": 0.06, "O143": 0.05, "O142": 0.06}, "shift_of_the_oxide's_bands_eV_by_distance_from_that_interface": {"4 Å": 0.1, "6 Å": 0.11, "9 Å": 0.08, "12 Å": 0.06, "14 Å": 0.04}}, "LAK": {"oxide_edges_nearest_the_defect_in_the_clean_stack_eV": {"valence": -4.46, "conduction": 0.12}, "bader_charges": {"N104": -1.79, "N101": -1.8, "N120": -1.79, "O363": -1.37, "O143": -1.41, "O142": -1.4}, "their_changes_from_the_clean_stack": {"N104": 0.18, "N101": 0.17, "N120": 0.19, "O363": 0.06, "O143": 0.05, "O142": 0.06}, "spin_on_the_near_atoms_muB": 0.0, "shift_of_the_oxide's_bands_eV_by_distance_from_that_interface": {"4 Å": 0.08, "6 Å": 0.08, "9 Å": 0.06, "12 Å": 0.05, "14 Å": 0.03}}, "r²SCAN": {"oxide_edges_nearest_the_defect_in_the_clean_stack_eV": {"valence": -4.3, "conduction": 0.15}, "bader_charges": {"N104": -1.72, "N101": -1.74, "N120": -1.72, "O363": -1.35, "O143": -1.39, "O142": -1.38}, "their_changes_from_the_clean_stack": {"N104": 0.17, "N101": 0.16, "N120": 0.18, "O363": 0.06, "O143": 0.05, "O142": 0.06}, "spin_on_the_near_atoms_muB": 0.0, "shift_of_the_oxide's_bands_eV_by_distance_from_that_interface": {"4 Å": 0.08, "6 Å": 0.08, "9 Å": 0.06, "12 Å": 0.05, "14 Å": 0.03}}, "PBEsol": {"oxide_edges_nearest_the_defect_in_the_clean_stack_eV": {"valence": -3.78, "conduction": 0.09}, "bader_charges": {"N104": -1.62, "N101": -1.64, "N120": -1.62, "O363": -1.28, "O143": -1.32, "O142": -1.32}, "their_changes_from_the_clean_stack": {"N104": 0.16, "N101": 0.15, "N120": 0.17, "O363": 0.06, "O143": 0.05, "O142": 0.06}, "spin_on_the_near_atoms_muB": 0.0, "shift_of_the_oxide's_bands_eV_by_distance_from_that_interface": {"4 Å": 0.06, "6 Å": 0.06, "9 Å": 0.05, "12 Å": 0.04, "14 Å": 0.03}}}, "run_times": ["search of the defect's forms with the learned potential PET-MAD (373 atoms): 310 s on 16 vCPUs (AMD EPYC).", "relaxation with r²SCAN, 2 runs (373 to 374 atoms): 123 to 1,512 s each on 32 vCPUs (AMD EPYC, Intel Xeon).", "single point with r²SCAN, 4 runs (373 to 374 atoms): 703 to 2,027 s each on 32 vCPUs (AMD EPYC, Intel Xeon).", "relaxations with a learned potential, and not DFT (373 atoms): 13 s on one shared H100.", "single point with HSE06, 3 runs (373 to 374 atoms): 131 to 2,319 s each on one H200.", "single point with LAK, 2 runs (373 to 374 atoms): 1,137 to 1,507 s each on 32 vCPUs (AMD EPYC).", "single point with PBEsol, 2 runs (373 to 374 atoms): 508 to 807 s each on 32 vCPUs (AMD EPYC, Intel Xeon)."]}